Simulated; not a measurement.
{"material": "amorphous Hf₀.₇Ta₀.₃O₂.₁₅ on monolayer MoSe₂", "family": "amorphous insulators on monolayer channels", "design": {"channel": "MoSe2", "host": "Hf", "guest": "Ta", "share": 0.3, "nitrogen": 0}, "what": "one periodic stack of amorphous Hf₀.₇Ta₀.₃O₂.₁₅ and monolayer MoSe₂, with two interfaces", "formula": "Hf28Mo12Ta12H8O90Se24", "method": "A stack is periodic, with one perfect trigonal prismatic sheet of 12 formula units between the two faces of a film of the insulator. The film was melted and quenched alone by the learned potential PET-MAD, with every mass set to 25 u, and four hydrogens on each face, which extra anions balance (two H₂O in an oxide). Restraints kept it within 21 Å, the anions apart, and each hydrogen on an anion near its face. That potential, with D3's dispersion, laid the sheet on the film and set the stack's height. Then r²SCAN+rVV10 relaxed its atoms for up to about eight steps at Γ, and r²SCAN at one other k-point lined up the sheet and the film's middle by the potentials at their atoms. The insulator's edges are medians over 6 cells of the glass alone, which PET-MAD quenched and r²SCAN relaxed. They are from PBE0 with 1/ε∞ of exact exchange, in one snapshot of PET-MAD's zero-point and 300 K vibrations. The sheet is cut from the 2H crystal, as r²SCAN+rVV10 relaxes that. Its edges are the free sheet's in HSE06, each moved as spin–orbit coupling moves r²SCAN's. The code is our DFT code, but for the crystal, the spin–orbit shifts and the glass's ε∞, which are VASP's.", "check_against_measurements": {"summary": "This method failed its check, against 20 barriers for holes by photoemission on MoS₂ and WS₂ of one or more layers. A change of insulator was 1.31 eV off (root mean square), where 0.5 was allowed and predicting no change gives 1.28. The values were 1.0 eV off, and the worst, one each of TiO₂ and ZnO, 2.5 eV. Three changes of channel on silica were 0.95 eV off, against 0.57. Six conduction edges by internal photoemission were from 0.4 eV too low to 1.4 eV too high. These figures are from before hydrogen was tethered to the anions in the melt. The channel's gap, which the barrier for electrons subtracts, is unchecked, as are the density, the permittivity and the bonds.", "properties": {}}, "caveats": ["The barriers rest on the dipoles of the film's faces, which the potential and the assumed amount of hydrogen set, and the standard errors leave that out. The potential feels no long-range field, and nothing keeps a film unpolarised. So a stack's barriers are for the film's middle, between faces whose own can differ by 2 eV. An insulator that is grown on a sheet may meet it quite differently, and its screening of the sheet's gap isn't included.", "A stack has a gap if r²SCAN gives it over 0.3 eV at its one k-point. The others are averaged in, and the mean is unsound if they are the majority.", "By our own rule, a cell is partly crystallised if its cations' strongest Bragg peak is over half a perfect crystal's. Glassy ones have 0.15 to 0.4 of it, and some lie between.", "The hybrid's gaps of these glasses can miss those of real films by about 2 eV either way. Silica's is 9.9 eV against a measured 8.9 (Afanas'ev and Stesmans, 2000).", "The quick quench leaves defects in some films, such as molecules of water, or silicon with under four anions."], "this_stack": {"electron_barrier_ev": 1.233, "hole_barrier_ev": 2.734, "r2scan_gap_at_one_k_point_ev": 2.001}, "mean_of_all_stacks": {"electron_barrier_ev": 1.272, "hole_barrier_ev": 2.693, "percent_with_a_gap": 100.0}, "partly_crystallised": false, "strongest_bragg_peak_of_the_cations": 0.352, "closest_pair_across_without_hydrogen": {"atoms": "Se–O", "angstrom": 2.99}, "hydrogens_on_no_anion": 0, "oxygens_with_two_or_more_hydrogens": 1, "quench_ps": 14.4, "structure_from_learned_potential": {"lattice_angstrom": [[11.46, 0.0, 0.0], [-5.73, 9.924, 0.0], [0.0, 0.0, 25.315]], "sites_fractional": [["Mo", 0.1548, 0.668, 0.0642], ["Se", 0.8228, 0.3353, 0.9999], ["Se", 0.8226, 0.3361, 0.1305], ["Mo", 0.3222, 0.0033, 0.0645], ["Se", 0.9892, 0.6689, 0.9992], ["Se", 0.9891, 0.6713, 0.1289], ["Mo", 0.1557, 0.1689, 0.0653], ["Se", 0.8217, 0.8364, 0.9994], ["Se", 0.8235, 0.8367, 0.1305], ["Mo", 0.323, 0.5032, 0.0653], ["Se", 0.9892, 0.1692, 1.0], ["Se", 0.9893, 0.1693, 0.1308], ["Mo", 0.4897, 0.836, 0.0649], ["Se", 0.156, 0.5013, 0.9994], ["Se", 0.1557, 0.5031, 0.1302], ["Mo", 0.4892, 0.3356, 0.0657], ["Se", 0.1563, 0.0037, 0.999], ["Se", 0.1556, 0.0025, 0.1303], ["Mo", 0.6561, 0.6706, 0.0653], ["Se", 0.3225, 0.3361, 0.0006], ["Se", 0.3225, 0.3361, 0.1309], ["Mo", 0.8227, 0.003, 0.0653], ["Se", 0.4895, 0.6692, 0.9997], ["Se", 0.4894, 0.6702, 0.1308], ["Mo", 0.6557, 0.1693, 0.0654], ["Se", 0.3228, 0.8359, 0.9992], ["Se", 0.3203, 0.8342, 0.1285], ["Mo", 0.8234, 0.5026, 0.0651], ["Se", 0.4901, 0.1703, 0.9998], ["Se", 0.4882, 0.1684, 0.1306], ["Mo", 0.9894, 0.8372, 0.0643], ["Se", 0.6571, 0.5034, 0.0009], ["Se", 0.6565, 0.5037, 0.1305], ["Mo", 0.9894, 0.3356, 0.0653], ["Se", 0.6564, 0.0034, 0.9998], ["Se", 0.6552, 0.0023, 0.1307], ["O", 0.8465, 0.798, 0.7923], ["Hf", 0.3333, 0.8655, 0.3165], ["Hf", 0.0564, 0.288, 0.5416], ["O", 0.6336, 0.4655, 0.3585], ["O", 0.586, 0.204, 0.4685], ["Hf", 0.3579, 0.6368, 0.3686], ["O", 0.7227, 0.1011, 0.4393], ["O", 0.7945, 0.4578, 0.7038], ["O", 0.0589, 0.6201, 0.2325], ["O", 0.5761, 0.6687, 0.3726], ["Ta", 0.6917, 0.8444, 0.3249], ["O", 0.7484, 0.2493, 0.7583], ["O", 0.3261, 0.6699, 0.5752], ["O", 0.0182, 0.7315, 0.4913], ["O", 0.6309, 0.0129, 0.6992], ["O", 0.6479, 0.7069, 0.2737], ["O", 0.5265, 0.7948, 0.758], ["O", 0.148, 0.9834, 0.5446], ["Ta", 0.4861, 0.823, 0.6863], ["O", 0.6973, 0.8987, 0.5916], ["O", 0.5584, 0.6723, 0.5345], ["O", 0.1036, 0.1804, 0.5946], ["Ta", 0.0708, 0.9356, 0.3083], ["O", 0.295, 0.2574, 0.4896], ["Ta", 0.0463, 0.4987, 0.2847], ["O", 0.1633, 0.6333, 0.4317], ["Hf", 0.517, 0.834, 0.5522], ["O", 0.5874, 0.1476, 0.269], ["O", 0.7475, 0.0209, 0.3009], ["Hf", 0.6324, 0.3728, 0.4241], ["O", 0.5404, 0.5158, 0.6055], ["Hf", 0.6294, 0.3753, 0.6052], ["Hf", 0.1875, 0.5845, 0.6331], ["O", 0.8284, 0.4117, 0.4502], ["O", 0.9556, 0.2704, 0.4681], ["O", 0.14, 0.8396, 0.3578], ["Hf", 0.8508, 0.6202, 0.8063], ["O", 0.5768, 0.495, 0.4663], ["O", 0.3278, 0.0192, 0.4553], ["O", 0.4224, 0.2825, 0.7754], ["O", 0.6689, 0.459, 0.7968], ["Ta", 0.2972, 0.1348, 0.724], ["O", 0.3071, 0.4225, 0.8384], ["O", 0.3013, 0.7366, 0.6853], ["O", 0.7973, 0.5792, 0.5948], ["O", 0.0182, 0.046, 0.6777], ["Hf", 0.1984, 0.308, 0.3257], ["O", 0.3752, 0.3181, 0.3057], ["O", 0.9975, 0.294, 0.7425], ["Hf", 0.0825, 0.2619, 0.6675], ["O", 0.7606, 0.904, 0.3998], ["O", 0.4961, 0.9201, 0.6204], ["Hf", 0.0135, 0.4341, 0.4133], ["O", 0.5843, 0.394, 0.2574], ["Hf", 0.9285, 0.6399, 0.6617], ["O", 0.6473, 0.2451, 0.3617], ["O", 0.9645, 0.0558, 0.4907], ["Hf", 0.2617, 0.6115, 0.4979], ["O", 0.5016, 0.3866, 0.8915], ["O", 0.9503, 0.5098, 0.8026], ["O", 0.6055, 0.6701, 0.8401], ["O", 0.0917, 0.9518, 0.4393], ["O", 0.5323, 0.7012, 0.6556], ["Ta", 0.76, 0.2282, 0.4976], ["O", 0.2712, 0.0864, 0.6493], ["Hf", 0.9008, 0.0971, 0.4191], ["O", 0.3307, 0.044, 0.3136], ["O", 0.3772, 0.871, 0.3964], ["O", 0.5267, 0.3566, 0.6772], ["Ta", 0.9723, 0.8937, 0.5031], ["Ta", 0.1056, 0.007, 0.6132], ["O", 0.4872, 0.3068, 0.5542], ["O", 0.8709, 0.3504, 0.265], ["O", 0.8818, 0.6583, 0.8813], ["Hf", 0.1835, 0.8276, 0.4343], ["Hf", 0.5995, 0.3016, 0.7384], ["Hf", 0.7632, 0.2026, 0.3134], ["O", 0.1802, 0.4377, 0.3842], ["O", 0.1187, 0.1157, 0.2946], ["O", 0.1359, 0.9983, 0.7543], ["Hf", 0.5, 0.9932, 0.4578], ["O", 0.6037, 0.0553, 0.5357], ["Hf", 0.4854, 0.4698, 0.8135], ["Hf", 0.6214, 0.7219, 0.4514], ["O", 0.51, 0.5533, 0.7436], ["Ta", 0.9235, 0.4155, 0.7419], ["O", 0.802, 0.924, 0.7298], ["O", 0.0415, 0.5433, 0.6922], ["Ta", 0.9491, 0.8784, 0.7219], ["O", 0.8009, 0.7623, 0.481], ["O", 0.5818, 0.8652, 0.4745], ["O", 0.8866, 0.87, 0.3201], ["O", 0.2558, 0.4358, 0.5276], ["O", 0.0846, 0.8581, 0.2494], ["O", 0.653, 0.2303, 0.6384], ["O", 0.0447, 0.6306, 0.5995], ["O", 0.7635, 0.3713, 0.546], ["Hf", 0.5439, 0.5236, 0.3074], ["O", 0.0524, 0.8476, 0.6578], ["O", 0.3502, 0.823, 0.4996], ["Hf", 0.9303, 0.5595, 0.5346], ["O", 0.4037, 0.9065, 0.2417], ["Hf", 0.4877, 0.2274, 0.3155], ["O", 0.2612, 0.2783, 0.7005], ["O", 0.2544, 0.4713, 0.669], ["O", 0.1299, 0.1774, 0.396], ["Hf", 0.7043, 0.7293, 0.6041], ["O", 0.1207, 0.387, 0.2745], ["O", 0.9095, 0.8634, 0.5774], ["Hf", 0.6961, 0.0912, 0.6181], ["Hf", 0.4325, 0.475, 0.6768], ["O", 0.0566, 0.4886, 0.5153], ["Hf", 0.7987, 0.1018, 0.741], ["O", 0.3989, 0.6149, 0.4468], ["O", 0.4459, 0.1081, 0.7282], ["O", 0.8682, 0.16, 0.6645], ["O", 0.4998, 0.8179, 0.3271], ["O", 0.423, 0.2418, 0.3975], ["O", 0.366, 0.518, 0.3156], ["O", 0.9663, 0.4999, 0.3498], ["O", 0.847, 0.1931, 0.5575], ["O", 0.0606, 0.3801, 0.6101], ["Ta", 0.2595, 0.1442, 0.4357], ["O", 0.7419, 0.9954, 0.8159], ["Hf", 0.4445, 0.4413, 0.5265], ["O", 0.9205, 0.2416, 0.3664], ["O", 0.9668, 0.7158, 0.7398], ["Ta", 0.6812, 0.8202, 0.7945], ["O", 0.8032, 0.7332, 0.6735], ["O", 0.2245, 0.6604, 0.3176], ["H", 0.5301, 0.0586, 0.2515], ["H", 0.3473, 0.928, 0.2203], ["H", 0.6737, 0.4171, 0.2461], ["H", 0.0655, 0.7102, 0.2373], ["H", 0.8769, 0.7278, 0.9006], ["H", 0.4263, 0.3636, 0.9153], ["H", 0.5819, 0.4297, 0.9135], ["H", 0.221, 0.4069, 0.8269]]}, "structure_after_r2scan": {"lattice_angstrom": [[11.46, 0.0, 0.0], [-5.73, 9.924, 0.0], [0.0, 0.0, 25.315]], "sites_fractional": [["Mo", 0.1402, 0.6871, 0.0665], ["Se", 0.8084, 0.355, 0.0019], ["Se", 0.809, 0.3556, 0.1335], ["Mo", 0.3075, 0.0228, 0.0666], ["Se", 0.9745, 0.6888, 0.0018], ["Se", 0.9749, 0.6902, 0.1321], ["Mo", 0.1416, 0.1887, 0.0672], ["Se", 0.8078, 0.856, 0.0016], ["Se", 0.809, 0.856, 0.1334], ["Mo", 0.3095, 0.5228, 0.0669], ["Se", 0.9746, 0.1884, 0.0017], ["Se", 0.9754, 0.1887, 0.1334], ["Mo", 0.4753, 0.8554, 0.067], ["Se", 0.1415, 0.5208, 0.0012], ["Se", 0.1427, 0.522, 0.1324], ["Mo", 0.4753, 0.355, 0.0678], ["Se", 0.1412, 0.0227, 0.0011], ["Se", 0.1417, 0.0226, 0.133], ["Mo", 0.6417, 0.6899, 0.0676], ["Se", 0.3093, 0.3554, 0.0018], ["Se", 0.3083, 0.3557, 0.1332], ["Mo", 0.8084, 0.0224, 0.0676], ["Se", 0.4758, 0.6895, 0.0014], ["Se", 0.4748, 0.6893, 0.1333], ["Mo", 0.6418, 0.1886, 0.0678], ["Se", 0.3081, 0.8552, 0.0012], ["Se", 0.3053, 0.854, 0.1306], ["Mo", 0.8089, 0.522, 0.0675], ["Se", 0.4761, 0.189, 0.0019], ["Se", 0.4739, 0.1876, 0.1333], ["Mo", 0.9751, 0.8566, 0.067], ["Se", 0.6429, 0.523, 0.0029], ["Se", 0.6423, 0.523, 0.1332], ["Mo", 0.9752, 0.3549, 0.0674], ["Se", 0.6421, 0.0227, 0.0018], ["Se", 0.6411, 0.0214, 0.1335], ["O", 0.8521, 0.7929, 0.7906], ["Hf", 0.3301, 0.8623, 0.317], ["Hf", 0.0613, 0.2818, 0.5403], ["O", 0.6326, 0.4545, 0.3583], ["O", 0.5896, 0.1974, 0.4687], ["Hf", 0.3613, 0.6338, 0.3675], ["O", 0.7261, 0.095, 0.4378], ["O", 0.7977, 0.4502, 0.7011], ["O", 0.0564, 0.6182, 0.2335], ["O", 0.583, 0.6609, 0.3729], ["Ta", 0.6969, 0.8384, 0.3268], ["O", 0.7514, 0.2447, 0.7569], ["O", 0.3265, 0.6653, 0.5741], ["O", 0.0202, 0.7248, 0.4904], ["O", 0.637, 0.0079, 0.6977], ["O", 0.6592, 0.7051, 0.275], ["O", 0.5336, 0.7902, 0.7561], ["O", 0.1509, 0.9758, 0.5432], ["Ta", 0.4915, 0.8178, 0.6849], ["O", 0.7022, 0.894, 0.5901], ["O", 0.5561, 0.6653, 0.5344], ["O", 0.1099, 0.1754, 0.5932], ["Ta", 0.0831, 0.9428, 0.3089], ["O", 0.2921, 0.2498, 0.4897], ["Ta", 0.0469, 0.4964, 0.2849], ["O", 0.1713, 0.6306, 0.4301], ["Hf", 0.5188, 0.8272, 0.5517], ["O", 0.5873, 0.1386, 0.271], ["O", 0.7539, 0.0176, 0.3055], ["Hf", 0.6345, 0.3655, 0.4243], ["O", 0.5463, 0.5101, 0.604], ["Hf", 0.6334, 0.3694, 0.6036], ["Hf", 0.192, 0.5798, 0.6329], ["O", 0.8313, 0.4047, 0.4501], ["O", 0.9593, 0.2619, 0.467], ["O", 0.1459, 0.8363, 0.3582], ["Hf", 0.854, 0.6137, 0.8058], ["O", 0.5788, 0.4886, 0.4665], ["O", 0.3308, 0.0145, 0.4552], ["O", 0.4254, 0.278, 0.7738], ["O", 0.6726, 0.4545, 0.7948], ["Ta", 0.3008, 0.1286, 0.7225], ["O", 0.3137, 0.429, 0.8318], ["O", 0.3069, 0.7317, 0.6843], ["O", 0.8017, 0.5748, 0.593], ["O", 0.0229, 0.0405, 0.6757], ["Hf", 0.2021, 0.3075, 0.3237], ["O", 0.3794, 0.3157, 0.3073], ["O", 0.0002, 0.2883, 0.7414], ["Hf", 0.087, 0.2568, 0.6661], ["O", 0.7649, 0.8935, 0.4024], ["O", 0.5013, 0.916, 0.6194], ["Hf", 0.0181, 0.4294, 0.4132], ["O", 0.5864, 0.3881, 0.2574], ["Hf", 0.9326, 0.6342, 0.6599], ["O", 0.6485, 0.238, 0.3629], ["O", 0.9645, 0.046, 0.4888], ["Hf", 0.2657, 0.6064, 0.4965], ["O", 0.5067, 0.3879, 0.8907], ["O", 0.9532, 0.5045, 0.8011], ["O", 0.6098, 0.6651, 0.8385], ["O", 0.0936, 0.9447, 0.439], ["O", 0.5358, 0.6959, 0.6532], ["Ta", 0.7647, 0.2211, 0.4965], ["O", 0.2772, 0.0798, 0.6479], ["Hf", 0.9053, 0.0904, 0.4171], ["O", 0.3266, 0.0429, 0.3145], ["O", 0.383, 0.87, 0.3953], ["O", 0.5292, 0.3495, 0.6756], ["Ta", 0.9742, 0.8859, 0.5025], ["Ta", 0.1115, 0.0018, 0.612], ["O", 0.49, 0.2998, 0.5531], ["O", 0.8718, 0.3463, 0.2665], ["O", 0.8688, 0.6432, 0.8805], ["Hf", 0.1876, 0.8226, 0.4346], ["Hf", 0.6027, 0.2962, 0.7369], ["Hf", 0.765, 0.1975, 0.3144], ["O", 0.1846, 0.432, 0.3842], ["O", 0.1239, 0.1194, 0.2912], ["O", 0.1391, 0.991, 0.7526], ["Hf", 0.5042, 0.9887, 0.4568], ["O", 0.6105, 0.0511, 0.535], ["Hf", 0.4904, 0.4666, 0.8116], ["Hf", 0.6242, 0.7167, 0.4515], ["O", 0.5204, 0.55, 0.7408], ["Ta", 0.9272, 0.4107, 0.7403], ["O", 0.8087, 0.9212, 0.7287], ["O", 0.046, 0.5399, 0.6912], ["Ta", 0.9522, 0.8719, 0.7201], ["O", 0.7976, 0.7504, 0.4867], ["O", 0.5843, 0.86, 0.4744], ["O", 0.8992, 0.877, 0.3231], ["O", 0.2593, 0.4322, 0.5268], ["O", 0.091, 0.8589, 0.251], ["O", 0.6562, 0.2239, 0.637], ["O", 0.0474, 0.6213, 0.598], ["O", 0.7674, 0.3645, 0.5454], ["Hf", 0.5484, 0.5199, 0.3071], ["O", 0.057, 0.8412, 0.6564], ["O", 0.3529, 0.8179, 0.4983], ["Hf", 0.9324, 0.5518, 0.533], ["O", 0.4079, 0.9008, 0.244], ["Hf", 0.4908, 0.2248, 0.3156], ["O", 0.2669, 0.2725, 0.6979], ["O", 0.2586, 0.4657, 0.6682], ["O", 0.1301, 0.1668, 0.394], ["Hf", 0.7111, 0.7258, 0.6009], ["O", 0.1247, 0.3882, 0.2736], ["O", 0.9165, 0.8629, 0.5776], ["Hf", 0.7019, 0.0867, 0.6169], ["Hf", 0.4377, 0.4701, 0.675], ["O", 0.0592, 0.4826, 0.5119], ["Hf", 0.8026, 0.0973, 0.7402], ["O", 0.4038, 0.6107, 0.4458], ["O", 0.4496, 0.1024, 0.7277], ["O", 0.8736, 0.1554, 0.6635], ["O", 0.5067, 0.8116, 0.3289], ["O", 0.4256, 0.2369, 0.3987], ["O", 0.371, 0.5169, 0.3141], ["O", 0.9713, 0.499, 0.3509], ["O", 0.8533, 0.1891, 0.5567], ["O", 0.0668, 0.3752, 0.6084], ["Ta", 0.2612, 0.1377, 0.4354], ["O", 0.7451, 0.9903, 0.8146], ["Hf", 0.4464, 0.4347, 0.5259], ["O", 0.9245, 0.2405, 0.3668], ["O", 0.9665, 0.7071, 0.7379], ["Ta", 0.6874, 0.8156, 0.7934], ["O", 0.8071, 0.7298, 0.6711], ["O", 0.2278, 0.6576, 0.3176], ["H", 0.5294, 0.0506, 0.2527], ["H", 0.3508, 0.9061, 0.217], ["H", 0.6742, 0.4088, 0.2446], ["H", 0.0607, 0.707, 0.2388], ["H", 0.8935, 0.709, 0.9079], ["H", 0.4341, 0.3709, 0.915], ["H", 0.5891, 0.4325, 0.9114], ["H", 0.2189, 0.3937, 0.8346]]}, "definitions": "The barrier for holes is the channel's valence edge less the insulator's, and that for electrons is the insulator's conduction edge less the channel's. By our own rule, the glass's valence edge passes over one filled level for every 20 anions, which in oxides usually puts it 0.2 to 0.7 eV under the highest, and with nitrogen can put it further. Its conduction edge passes over up to as many empty levels that are spread over fewer than ten atoms.", "run_times": ["r²SCAN and HSE06 on the channel in our DFT code, 2 runs (3 to 12 atoms): 10 to 58 s each on 16 vCPUs (AMD EPYC).", "melt, quench and vibrations of the glass with PET-MAD, 6 runs (104 atoms): 1,465 to 3,469 s each on 4 vCPUs (AMD EPYC, Intel Xeon).", "r²SCAN relaxation of the glass in our DFT code, 6 runs (104 atoms): 164 to 480 s each on 16 vCPUs (AMD EPYC).", "levels of the glass in our DFT code, once with HSE06 and twice with dielectric-dependent PBE0, 6 runs (104 atoms): 425 to 805 s each on 16 vCPUs (AMD EPYC, Intel Xeon).", "melt and quench of the film with PET-MAD, 16 runs (138 atoms): 1,386 to 2,705 s each on 4 vCPUs (AMD EPYC, Intel Xeon).", "relaxation of the sheet on the film with PET-MAD and D3, 16 runs (174 atoms): 531 to 1,903 s each on 4 vCPUs (AMD EPYC).", "r²SCAN+rVV10 relaxation of the stack in our DFT code, 16 runs (174 atoms): 108 to 209 s each on 16 vCPUs (AMD EPYC, Intel Xeon)."]}